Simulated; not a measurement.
{"step": "Si3H8* + Cl* → SiH3SiH2SiH2* + HCl*", "covered_by": "Cl*, 10 in the cell, or 9.0 a nm²", "face": "CoSi₂(111)", "about": "Part of a network of reactions for the thermal atomic layer deposition of CoSi2 on itself. The slab was cut from the crystal at rev-vdW-DF2's lattice (a = 5.349 Å), and is 10.7 Å thick, with its lowest 50% of atoms held and Si outermost. In rev-vdW-DF2 it had the lowest surface energy of 18 endings of 9 low-index faces that aren't polar, each in its smallest cell, at chemical potentials midway between those of the film's equilibria with its two neighbouring solids. In rev-vdW-DF2's tests of this slab with Cl, CO and an adatom, a finer k-mesh than the energies' moved an energy of adsorption by up to 0.02 eV (1.6%), a wider cell (where the site was the same) by 0.01 eV (1.2%), and more held layers by 0.09 eV (7.5%), where the percentages are of those energies' mean size.", "method": "Plane-wave PAW DFT in our DFT code. rev-vdW-DF2 made the structures and vibrations, from starts that learned potentials proposed, and r²SCAN+rVV10, optB88-vdW and RPBE are single points on those structures. optB88-vdW is close kin to rev-vdW-DF2, so their agreement shows little. RPBE has no dispersion, so it binds large fragments too weakly, to the slab and to each other. A star marks what is adsorbed. Energies are electronic, with no zero-point energy unless they say so. PET-MAD ran with D3 dispersion. The slab is Co36Si72, with its lowest 54 atoms held, in a cell of 1.12 nm² by 30 Å, with a dipole correction. Its k-mesh is 2×2 shifted for structures and 3×3 shifted for energies, which are extrapolated from a Gaussian smearing of 0.2 eV. Each energy had a search for lower electronic states. rev-vdW-DF2's also tested for a magnet, and the other methods have spin only where it found one. In a bond or a structure the slab's atoms are marked (s) and the layer's (l), and z is from the slab's highest atom under the layer alone. Atoms count as bonded within 1.22 times the sum of their covalent radii plus 0.1 Å, and hollows of different stacking aren't told apart. Wavenumbers are with the slab held still, so by the reduced mass the stretch of a bond to one of its atoms is too low, by up to about half where that atom is much the lighter. The layer is held still too, so the stretch of a heavy atom's bond to one of its light atoms can be several times too low. The layer's copies are spectators, and whatever the equation names is added to them. Every structure has that same count, which stay whole on the slab but are arranged anew, and its energy is taken against the layer alone, as its own search arranged it, which needn't be the lowest way. What is added can squeeze the spectators into the rest of a small cell, which can cost more than on a wide face at this coverage. Only a metal atom that is added, bare or in a complex, may bond to spectators, and not if one of its ligands is their like. Any other bond to one counts as another species, and so as another step. Whether such a layer would form, or last at a process's temperature, isn't tested here. Each reactant and product is at its lowest found, in a cell of its own with the whole layer. But Si3H8* was sought by landing the free molecule, so a lower form may lie behind a barrier. A path may pass through such a form, and the values still count from the given one.", "the_layer_alone_in_rev-vdW-DF2": {"copies_by_their_bonds": {"Cl to 1 Si": 9, "Cl to 1 Co and 1 Si": 1}, "it_rebuilds_the_face": "It moves atoms of the slab by up to about 1.5 Å."}, "search": "The learned potential PET-MAD began 36 scans and 80 guesses with the bonds half made, tried tops in 272 further arrangements of the spectators, and refined the lowest. DFT tried 1 of its lowest paths, and a lower one may exist. Moves between sites, of the spectators too, are taken to be faster than the step.", "known_errors": ["Against 15 barriers of small molecules on Ru, Rh, Ir and NiAl, derived from measurements (three are those of functionals that match molecular beams, one of them RPBE), the mean absolute error was 0.41 eV (46% of the mean size) in rev-vdW-DF2, 0.50 (55%) in r²SCAN+rVV10, 0.35 (39%) in optB88-vdW and 0.16 (18%) in RPBE. On average rev-vdW-DF2 put the 7 from the gas 0.56 eV (77%) too low, the 5 splittings on the surface 0.29 eV (31%) too low and the 3 recombinations 0.28 eV (22%) too high. In rev-vdW-DF2, 29 differences between them of over 0.2 eV (0.87 on average) were 58% off, and 86% had the right sign. So rev-vdW-DF2 missed our pass mark (0.2 eV and 25%, with differences under 50% off and 85% right in sign). RPBE met it. Trends between faces are barely tested. No measured case had a halogen, a precursor or a large ligand, or was on Mo or a silicide.", "That check is of clean faces. Among spectators only two values were checked, water's binding among O on Ru and CO's barrier to burning among O on Rh (with 0.44 of a layer, against the measured 0.5), and the mean absolute error was 0.18 eV (20% of the mean size) in rev-vdW-DF2, 0.33 (37%) in r²SCAN+rVV10, 0.18 (21%) in optB88-vdW and 0.27 (30%) in RPBE. These are too few for a pass.", "A lower arrangement may exist. A fragment that is no step's reactant has seldom had such a start.", "Of 161 random states and tops on covered faces, a search twice as long from another seed found one lower by over 0.1 eV for 29 (18%), by 1.12 eV at most, and only a higher one for 25. It found one for 1 of the 2 that had none.", "In 14 random cases with no spin in the narrower cells, VASP's r²SCAN+rVV10 gave the saddles' heights over their two ends within 0.008 eV of this program's on average (1.0% of their mean size), and 0.04 eV at worst."], "outcome": "On the lowest proposed path DFT couldn't converge this step's saddle, so the barrier is only an estimate, which may be too high or too low. The top is no stationary point: DFT relaxed it with its reacting coordinates held where PET-MAD's path was highest, and with springs on any other bond within the adsorbate that was about to part. ", "top_above_the_reactants_eV": {"clean": {"rev-vdW-DF2": 0.93, "r²SCAN+rVV10": 0.87, "optB88-vdW": 1.13, "RPBE": 1.08}}, "top_above_the_products_eV": {"clean": {"rev-vdW-DF2": 0.88, "r²SCAN+rVV10": 0.79, "optB88-vdW": 0.96, "RPBE": 1.11}}, "reaction_energy_eV": {"clean": {"rev-vdW-DF2": 0.04, "r²SCAN+rVV10": 0.08, "optB88-vdW": 0.17, "RPBE": -0.03}}, "in_rev-vdW-DF2": {"apart": {"Si3H8*": "it lies clear of the slab", "Cl*": "Cl to 1 Si", "HCl*": "it lies clear of the slab", "SiH3SiH2SiH2*": "Si to 1 Co"}, "at_the_top": {"bonds_to_the_slab_Å": {"Si1–Si(s)": [2.69], "Cl12–Co(s)": [2.62]}, "own_bonds_Å": {"Si1–H2": 1.48, "Si1–H4": 1.49, "Si1–Si5": 2.37, "Si5–H6": 1.49, "Si5–H7": 1.5, "Si5–Si8": 2.35, "Si8–H9": 1.49, "Si8–H10": 1.49, "Si8–H11": 1.5, "H3–Cl12": 1.47}, "bader_charge_e": -0.02, "bader_charges_e": {"Si1": 1.35, "Si5": 1.29, "Si8": 1.97, "Cl12": -0.35}, "work_function_eV": {"the_layer_alone": 5.88, "with_it": 5.08}, "wavenumbers_cm-1": "236i 40 55 84 91 119 121 135 154 180 213 313 365 397 434 456 482 489 600 622 662 699 712 843 868 888 908 914 918 2103 2141 2150 2153 2155 2180 2214", "to_the_nearest_spectators_Å": ["H2–Cl(l) 2.50", "H10–Cl(l) 2.86", "Cl12–Cl(l) 3.03"], "structure_Å": "Si1 0.00 0.00 2.34; H2 -1.34 -0.62 2.47; H3 1.51 0.63 1.23; H4 -0.12 1.43 2.75; Si5 1.36 -1.03 3.98; H6 2.83 -0.90 3.76; H7 1.01 -0.19 5.18; Si8 0.73 -3.23 4.50; H9 1.07 -3.51 5.93; H10 1.42 -4.24 3.64; H11 -0.75 -3.39 4.32; Cl12 2.62 1.54 1.58; Si(s) 0.36 0.03 -0.33; Co(s) 2.30 1.19 -1.00; Cl(l) -3.22 -1.37 1.01; Cl(l) 2.53 -4.61 1.03; Cl(l) 3.04 4.49 1.02"}}, "doubts": ["Some of these results are doubtful; see the notes after them."], "notes_on_the_results": {"doubts": ["Si3H8*, with the layer, moves an atom of the slab by about 1.46 Å, so it doesn't simply lie on the face as that was cut.", "Cl*, with the layer, moves an atom of the slab by about 1.8 Å, so it doesn't simply lie on the face as that was cut.", "HCl*, with the layer, moves an atom of the slab by about 1.46 Å, so it doesn't simply lie on the face as that was cut.", "SiH3SiH2SiH2*, with the layer, moves an atom of the slab by about 1.15 Å, so it doesn't simply lie on the face as that was cut.", "SiH3SiH2SiH2* on the clean face has a pose 0.38 eV lower in rev-vdW-DF2 that counts as broken, though its Si–H distance is only 2.06 Å, so its energy depends on where a bond is taken to end.", "In rev-vdW-DF2 2 of 4 starts of SiH3SiH2SiH2* on the clean face didn't stay as they were. The lowest of those became SiH3SiHSiH2* + H*, 0.38 eV below the given state, which may be short-lived."]}, "run_times": ["a search for a fragment's layers with the learned potential PET-MAD (126 atoms): 2,509 s on 16 vCPUs (AMD EPYC).", "anneals by molecular dynamics, and relaxations with a learned potential, and not DFT (118 atoms): 99 s on one shared H100.", "relaxations with a learned potential, and not DFT (118 atoms): 2 s on one shared H100.", "rev-vdW-DF2 relaxation of a slab in our DFT code, 5 runs (118 atoms): 76 to 116 s each on 16 vCPUs (AMD EPYC).", "rev-vdW-DF2 single point on a slab in our DFT code, with a search for lower electronic states, 4 runs (118 to 130 atoms): 38 to 479 s each on 16 vCPUs (AMD EPYC).", "a search for a fragment's poses with the learned potential PET-MAD (119 atoms): 894 s on 16 vCPUs (AMD EPYC).", "a search for a step's saddles with the learned potential PET-MAD, 2 runs (120 to 130 atoms): 3,864 to 7,660 s each on 16 vCPUs (AMD EPYC).", "a search for a fragment's poses among spectators with the learned potential PET-MAD (129 atoms): 1,280 s on 16 vCPUs (Intel Xeon).", "rev-vdW-DF2 search for a saddle and its ends in our DFT code, with the learned potential PET-MAD choosing the steps (130 atoms): 5,029 s on 16 vCPUs (AMD EPYC).", "r²SCAN+rVV10 single point on a slab in our DFT code, with a search for lower electronic states, 2 runs (118 to 130 atoms): 235 to 294 s each on 16 vCPUs (AMD EPYC, Intel Xeon).", "optB88-vdW single point on a slab in our DFT code, with a search for lower electronic states, 2 runs (118 to 130 atoms): 89 to 187 s each on 16 vCPUs (AMD EPYC, Intel Xeon).", "RPBE single point on a slab in our DFT code, with a search for lower electronic states, 2 runs (118 to 130 atoms): 58 to 94 s each on 16 vCPUs (AMD EPYC, Intel Xeon).", "rev-vdW-DF2 force constants of an adsorbate by finite differences in our DFT code, 2 runs (130 atoms): 800 to 1,010 s each on 16 vCPUs (Intel Xeon)."]}